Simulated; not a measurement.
{"formula": "Sr4Ru3O10", "space_group": "Cmce", "property": "electric field gradients and quadrupole couplings", "method": {"name": "r²SCAN", "program": "dft", "known_error": "In our tests on 74 crystals, none a known magnet or with a U, 83 quadrupole couplings lay typically 10% from the measured ones, but small ones can be far off, and in four salts with nearly degenerate d orbitals Fe's Mössbauer splittings were mostly 1.6 to 3 times too large."}, "notes": ["The gradients are for atoms at rest. Vzz is the tensor's principal value of largest size. A coupling is the size of eQVzz/h, for the isotope's tabulated quadrupole moment Q (Stone, IAEA, INDC(NDS)-0833, 2021). A site's number counts its element's sites in the structure's order.", "The gradients are those of the magnetic state, whose order, uneven filling of the orbitals or slight distortion can give a site a gradient or an asymmetry that the structure's symmetry forbids. Where it makes a site's atoms differ, the largest is given. An NQR line leaves out the hyperfine field of that order, which would split it.", "The remaining notes are on the crystal's structure and ground state.", "Without a U, r²SCAN can turn an insulating oxide or halide with moments into a metal.", "r²SCAN can give a metal moments that are too large, or that the real one lacks, and can choose the wrong order."], "caution": "Some of these results are doubtful; see the notes after them.", "values": {"sites": {"Sr1": {"Vzz_1e21_V_per_m2": 5.47, "asymmetry": 0.98, "isotope": "87Sr", "quadrupole_coupling_size_MHz": 40.4, "highest_NQR_line_MHz": 6.17}, "Sr2": {"Vzz_1e21_V_per_m2": -3.6, "asymmetry": 0.26, "isotope": "87Sr", "quadrupole_coupling_size_MHz": 26.6, "highest_NQR_line_MHz": 4.4}, "Ru1": {"Vzz_1e21_V_per_m2": null}, "Ru2": {"Vzz_1e21_V_per_m2": null}, "O1": {"Vzz_1e21_V_per_m2": 9.65, "asymmetry": 0.0, "Vzz_axis": "along a (towards a neighbouring Ru)", "isotope": "17O", "quadrupole_coupling_size_MHz": 5.98, "highest_NQR_line_MHz": 1.79}, "O2": {"Vzz_1e21_V_per_m2": 7.55, "asymmetry": 0.01, "Vzz_axis": "along a (towards a neighbouring Ru)", "isotope": "17O", "quadrupole_coupling_size_MHz": 4.67, "highest_NQR_line_MHz": 1.4}, "O3": {"Vzz_1e21_V_per_m2": 10.1, "asymmetry": 0.19, "Vzz_axis": "towards a neighbouring Ru", "isotope": "17O", "quadrupole_coupling_size_MHz": 6.28, "highest_NQR_line_MHz": 1.87}, "O4": {"Vzz_1e21_V_per_m2": 9.38, "asymmetry": 0.07, "Vzz_axis": "towards a neighbouring Ru", "isotope": "17O", "quadrupole_coupling_size_MHz": 5.8, "highest_NQR_line_MHz": 1.74}}}, "structure": {"cell": {"a": 28.708, "b": 5.509, "c": 5.509}, "sites": [["Sr", "8d", 0.2961, 0, 0], ["Sr", "8d", 0.4303, 0, 0], ["Ru", "4a", 0, 0, 0], ["Ru", "8d", 0.1401, 0, 0], ["O", "8d", 0.0686, 0, 0], ["O", "8d", 0.2104, 0, 0], ["O", "8f", 0, 0.2031, 0.2969], ["O", "16g", 0.1389, 0.2145, 0.7146]], "relaxed_in": "r²SCAN", "starting_structure": "a measured one from the Crystallography Open Database"}, "ground_state": {"method": "r²SCAN", "program": "dft", "energy_above_hull_meV_per_atom": 0, "magnetic_order": "ferromagnetic", "kind_of_order_is_decided_in_this_method": false}, "notes_on_the_results": {"notes": ["In 10²¹ V/m², Vzz comes out as −0.45 (asymmetry 0.10) at Ru1 and +0.28 (asymmetry 0.29) at Ru2. That isn't given as a value, since it changes much with the k-points.", "By Löwdin's projections, O1's p orbital along the axis of Vzz holds 1.50 electrons, and the two across it 1.73 each on average; O3's p orbital along the axis of Vzz holds 1.49 electrons, and the two across it 1.72 each on average; O4's p orbital along the axis of Vzz holds 1.50 electrons, and the two across it 1.72 each on average. These counts move charge from anions to cations, so they compare only between sites with like neighbours, and to about 0.03 electron. They can explain a change of tens of percent in a gradient, but no smaller one.", "At Sr1 and Sr2, a coarser mesh of k-points may change the gradient by up to a quarter, or by 0.04 × 10²¹ V/m² where it is small.", "Where the asymmetry is near 1, Vzz's sign and axis say little.", "The remaining notes are on the crystal's structure and ground state.", "The magnetic order is undecided, since the lowest states are too close to rank with confidence.", "The ground state leaves out spin–orbit coupling, which is strong on Ru, and can change or remove the moments, and with them the order and any gap."]}, "run_times": {"this_property": ["r²SCAN single point with electric field gradients, 2 runs (34 atoms, spin-polarised): 57 s (240 k-points) and 2.5 min (160 k-points) on 16 vCPUs.", "r²SCAN single point (34 atoms, 480 k-points, spin-polarised): 3.5 min on 16 vCPUs (Intel Xeon).", "Together these used 1.8 vCPU-hours."]}}